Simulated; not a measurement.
{"formula": "IrSiTe", "space_group": "P2_1/c", "property": "Seebeck coefficient against doping and temperature", "of": {"carriers": "holes"}, "method": {"name": "Boltzmann equation at a constant relaxation time, on HSE06's bands with spin–orbit coupling, as our own script fitted them to its levels and r²SCAN's", "program": "The DFT code and BoltzTraP2 26.3.1", "known_error": "In our only tests with gaps over 1 eV in r²SCAN, on three oxides and TiCoSb, whose gaps reach 2.2 eV, it fell short of all 14 measured coefficients, typically by a third."}, "notes": ["BoltzTraP2 interpolated the bands from 573 k-points that symmetry leaves distinct, and misses further points near the edges by about 3 meV.", "Each mass is that of one parabolic band with as many holes and the same conductivity or Seebeck coefficient.", "The values without an axis are for grains of all orientations side by side. In so low a symmetry the axes are the conductivity's principal ones, which are found anew at each doping and temperature.", "While one sign of carrier conducts, the coefficient depends on how the relaxation time changes with energy, and not on its length. The second set of values has scattering in proportion to the density of states, which in doped crystals missed measurements by more, nearly always falling short, and sometimes had the wrong sign.", "Doping only moves the Fermi level in the static crystal's bands, which is crude at 10²¹ per cm³. Phonon drag and polarons are left out, and whether the crystal can be so doped or so heated isn't calculated."], "caution": "The crystal's structure or ground state is in some doubt; see the notes after the results.", "values": {"net_doping_per_cm3": [1e+18, 1e+19, 1e+20, 1e+21], "seebeck_coefficient_microvolt_per_K": {"300 K": [530, 336, 170, 67], "600 K": [660, 463, 273, 116], "900 K": [724, 526, 331, 152]}, "seebeck_coefficient_with_scattering_by_density_of_states_microvolt_per_K": {"300 K": [430, 239, 89, 14], "600 K": [554, 358, 174, 44], "900 K": [628, 430, 238, 79]}, "seebeck_coefficient_by_axis_microvolt_per_K": {"best conducting": {"300 K": [525, 331, 165, 55], "600 K": [646, 448, 258, 99], "900 K": [705, 508, 312, 133]}, "second": {"300 K": [546, 352, 187, 76], "600 K": [680, 483, 292, 126], "900 K": [738, 541, 345, 161]}, "third": {"300 K": [530, 335, 170, 100], "600 K": [692, 495, 309, 160], "900 K": [768, 572, 377, 196]}}, "conductivity_over_relaxation_time_1e18_per_ohm_m_s": {"300 K": [0.068, 0.67, 6.3, 51], "600 K": [0.056, 0.56, 5.4, 44], "900 K": [0.046, 0.46, 4.5, 38]}, "conductivity_over_relaxation_time_by_axis_1e18_per_ohm_m_s": {"best conducting": {"300 K": [0.14, 1.4, 12, 87], "600 K": [0.11, 1.0, 10, 73], "900 K": [0.079, 0.79, 7.7, 60]}, "second": {"300 K": [0.045, 0.45, 4.5, 45], "600 K": [0.044, 0.43, 4.3, 40], "900 K": [0.039, 0.38, 3.8, 34]}, "third": {"300 K": [0.022, 0.21, 2.0, 20], "600 K": [0.02, 0.2, 1.9, 20], "900 K": [0.019, 0.19, 1.9, 19]}}, "undoped_seebeck_coefficient_microvolt_per_K": {"900 K": 341}, "undoped_seebeck_coefficient_with_scattering_by_density_of_states_microvolt_per_K": {"900 K": 593}, "undoped_seebeck_coefficient_by_axis_microvolt_per_K": {"best conducting": {"900 K": 572}, "second": {"900 K": 314}, "third": {"900 K": -139}}, "undoped_conductivity_over_relaxation_time_1e18_per_ohm_m_s": {"900 K": 0.0018}, "undoped_conductivity_over_relaxation_time_by_axis_1e18_per_ohm_m_s": {"best conducting": {"900 K": 0.0026}, "second": {"900 K": 0.0015}, "third": {"900 K": 0.0012}}, "undoped_carriers_of_each_sign_per_cm3": {"900 K": 2.6e+16}, "fermi_level_below_the_valence_band_top_eV": {"300 K": [-0.09, -0.02, 0.05, 0.19], "600 K": [-0.25, -0.13, 0.0, 0.17], "900 K": [-0.44, -0.27, -0.08, 0.13]}, "conductivity_mass_in_electron_masses": {"300 K": [0.41, 0.42, 0.45, 0.56], "600 K": [0.5, 0.5, 0.52, 0.64], "900 K": [0.62, 0.62, 0.63, 0.74]}, "seebeck_mass_in_electron_masses": {"300 K": [1.3, 1.4, 1.6, 2.3], "600 K": [1.8, 1.8, 1.9, 2.2], "900 K": [2.0, 2.0, 2.0, 2.1]}, "highest_power_factor_over_relaxation_time_1e10_W_per_m_K2_s": {"300 K": 25, "600 K": 62, "900 K": 89}, "doping_at_that_power_factor_per_cm3": {"300 K": 5e+20, "600 K": 6e+20, "900 K": 8e+20}, "seebeck_coefficient_at_that_power_factor_microvolt_per_K": {"300 K": 91, "600 K": 144, "900 K": 166}, "with_a_coefficient_of_at_least_100_microvolt_per_K": {"highest_power_factor_over_relaxation_time_1e10_W_per_m_K2_s": {"300 K": 25}, "doping_at_that_power_factor_per_cm3": {"300 K": 4e+20}, "seebeck_coefficient_at_that_power_factor_microvolt_per_K": {"300 K": 100}}, "gap_of_these_bands_eV": 1.51}, "structure": {"cell": {"a": 6.358, "b": 6.289, "c": 6.363, "beta": 113.54}, "sites": [["Ir", "4e", 0.2108, 0.016, 0.2058], ["Si", "4e", 0.143, 0.1477, 0.8328], ["Te", "4e", 0.3405, 0.6191, 0.1417]], "relaxed_in": "r²SCAN", "starting_structure": "a calculated one from the Alexandria database"}, "ground_state": {"method": "r²SCAN", "program": "dft", "energy_above_hull_meV_per_atom": 0, "magnetic_order": "none"}, "notes_on_the_results": {"notes": ["The bands are r²SCAN's, corrected by a fit to HSE06's own levels at 39 k-points. Near the edges the fit misses a point that is left out of it by about 6 meV, on average.", "The bands have a gap of 1.51 eV, against a gap of 1.12 eV in r²SCAN with spin–orbit coupling.", "Within 0.3 eV of their top, the valence bands have maxima at a point near k = (0.12, 0, 0.35) (2 valleys), at a point near k = (0.5, 0, −0.27) (2 valleys, 0.02 eV lower), at a point near k = (0.13, 0.43, −0.53) (4 valleys, 0.10 eV lower), at the zone-boundary point k = (0, 0.5, 0.5) (one valley, 0.16 eV lower) and further off at other points. Here k is in the reciprocal axes of the conventional cell. Valleys with a barrier of under 15 meV between them count as one.", "The undoped values hang on the gap, and the coefficient above all on the assumption that electrons and holes have the same relaxation time. At 900 K they hold only for a perfect crystal, since a real one's defects can outnumber so few carriers. At 300 and 600 K the gap is too wide for the sums to give them.", "The highest power factor is sought among the dopings of 10¹⁷ to 10²¹ per cm³ that give the coefficient the carriers' own sign, and leave the Fermi level within 0.5 eV of the gap. At 300 K its coefficient is under 100 μV/K in size, so the carriers' own conduction of heat would leave a poor thermoelectric.", "The remaining notes are on the crystal's structure and ground state.", "Without spin–orbit coupling, a narrow gap in r²SCAN of a compound of Sb, Te, Hg or Tl can be too wide as well as too narrow."]}, "run_times": {"this_property": ["r²SCAN+SOC single point with band energies, 10 runs (12 atoms, 40 k-points): from 9 s (bands at 9 k-points) to 98 s (bands at 85 k-points) on 16 vCPUs, summing to 5.7 min.", "Gaussian-process model of a hybrid's correction to the bands, 3 runs: 2 to 4 s each on 4 vCPUs (AMD EPYC), summing to 9 s.", "HSE06+SOC single point with band energies, 3 runs (12 atoms, 20 k-points, light settings): from 80 s (bands at 9 k-points) to 2.0 min (bands at 12 k-points) on 16 vCPUs (AMD EPYC), summing to 5.1 min.", "BoltzTraP2, band interpolation and Boltzmann transport (12 atoms, 9 bands, 573 irreducible k-points): 11 s on 4 vCPUs (AMD EPYC).", "BoltzTraP2, band interpolation and search for valleys (12 atoms, 9 bands, 573 irreducible k-points): 7 s on 4 vCPUs (AMD EPYC).", "Together these used 2.9 vCPU-hours."]}}